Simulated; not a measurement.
{"material": "amorphous SiO₂/largely crystalline HfO₂ with an oxide layer of Eu", "family": "dipole layers between amorphous silica and largely crystalline hafnia", "design": {"dopant": "Eu", "codopant": null, "share": 50}, "added_cations_1e14_per_cm2": {"Eu": 7.26}, "method": "Learned potentials made this structure. NEP89 quenched the two films, and PET-MAD relaxed them, and then, with every mass set to 25 u, melted the middle of the stack at 5000 K, held it at 3200 K for 4.5 ps, cooled it to 1400 K in 9 ps and then to 100 K, and relaxed it. r²SCAN in VASP at 420 eV (PAW, Γ point, dipole correction) then relaxed it for up to 12 steps, towards 0.12 eV/Å. Atoms tagged 0 stayed where the potentials put them, and those tagged 2 moved as one body. A threshold shift is the vacuum step of a blank, which is the same stack with a layer of HfO₂, less this stack's. The learned potential is poor for open 4f shells, so it melted Y in place of Eu, and only the DFT relaxation tells the two apart. There Eu is trivalent, with its 4f electrons held in the core, so their levels are left out of the gap. Our DFT code has no PAW file of Eu, Gd or Yb with 4f in the core, so VASP calculated these cells. The undoped ones are our DFT code's.", "check_against_measurements": {"summary": "This method missed its check against measured shifts twice. At first, against the stack with no layer, only three of La, Al, Y, Mg and Sc had the right sign, where four were asked. The blank was brought in after that, and Ti, Ta, Sr and three lanthanides were tried, the last with Y standing in for them in the melt. Differences between layers were then 0.32 V off (root mean square), where 0.25 was allowed and predicting no change gives 0.44. Against the blank, ten of the 11 shifts were too negative, and two of the three measured as positive weren't reproduced. The most negative shift was about twice the largest reported for it, and for the four new elements with negative measured shifts, differences were no better than predicting none. So the check supports a large change's direction, and not its size. Most measured doses are unknown, and two values are inferred from abstracts. The other elements, and the gap, thickness and energy, are unchecked.", "properties": {"threshold shift": {"bar": "missed, with differences between layers 0.32 V off, where 0.25 was allowed and predicting no change gives 0.44, and two of three measured positive shifts not reproduced", "least_change_taken_as_resolved": "0.75 V"}}}, "limits": "There is no silicon channel, gate metal or fixed charge, and the layer was put at the interface by hand. The potentials have no explicit long-range electrostatics. PET-MAD's energies favour large dipoles more than r²SCAN's do, so it probably exaggerates differences between layers. The slab's free faces can set its gap. The melt's height is fixed by an assumed volume for each oxide, which the added thickness mostly repeats.", "zero_of_the_shifts": "The blank only adds HfO₂ to HfO₂, which should shift nothing, yet its vacuum step lies 0.26 ± 0.05 V from that of the stack with no layer, for an unknown cause. So the zero of these shifts is unsure by about that much, and those from the blank were mostly more negative than the measured ones.", "cells": 128, "threshold_shift_V": {"mean": -0.406, "standard_error": 0.071}, "added_thickness_angstrom": {"mean": 2.74, "standard_error": 0.026}, "slab_gap_r2SCAN_plus_HSE06_opening_eV": {"mean": 5.019, "standard_error": 0.062}, "energy_per_cation_from_crystalline_oxide_eV": {"mean": -0.156, "standard_error": 0.034}, "single_cells_shifts_V": [0.95, -0.15, -0.5, -0.34, 0.12, 0.01, 0.13, -1.38, -0.46, -0.74, -1.25, -0.15, -1.6, 0.35, -0.57, -0.84, -0.48, -0.2, -1.06, 0.21, -0.6, -1.15, -0.52, -0.56, -0.6, 0.42, -0.34, -1.64, -1.85, -0.81, -0.29, -1.84, -0.09, -0.66, 0.7, -1.1, -0.54, -0.03, -1.05, 0.16, 0.94, -0.29, -1.32, 0.02, 0.83, 0.33, -0.01, 1.79, 0.24, -0.11, -0.59, -0.4, -2.22, 0.75, -1.63, -1.49, -1.41, 2.15, -0.4, -1.38, 0.06, 0.46, 0.44, -0.11, -1.49, -1.01, -0.38, -1.17, -0.4, -1.36, -1.8, 1.07, 0.64, 0.55, -0.8, -0.78, -1.26, -0.5, 0.84, -1.06, -2.08, 0.34, -0.44, 0.29, -0.71, 0.1, -0.08, 1.0, -0.68, -0.09, -0.7, -0.21, 0.61, -0.5, 0.53, -0.21, -0.92, -1.03, -1.23, -1.33, -1.27, -0.87, -1.4, -0.1, -1.83, 0.18, 0.06, 0.09, 1.13, -0.48, 0.16, -0.91, -1.02, 1.11, 0.09, -0.68, -1.05, -1.41, -0.19, -0.03, -1.34, 0.19, -0.56, -0.61, -0.13, -0.62, -0.66, 0.16], "report": "Means over 128 cells, each ± its standard error. Learned potentials melted, quenched and relaxed them, and r²SCAN relaxed their middles further.\nThreshold shift from the blank: −0.41 ± 0.07 V. Single cells scatter by 0.81 V, with quartiles of −1.03, −0.45 and +0.11 V.\nThat is a dipole of −0.15 ± 0.03 D for each added cation, counted positive where the hafnia's side is positive.\nFrom the stack with no layer, the shift would be −0.14 ± 0.08 V. The check against measurements didn't settle which zero is better.\nFormal ionic charges on the same atoms, with no electronic screening, would give −0.52 ± 0.35 V from the blank.\nNo measured shift was compared for Eu.\nEu: effective coordination number 5.3, with Eu–O bonds of 2.31 Å. Of its oxygens, 44% also bind Si and 60% Hf. Its depths have a standard deviation of 2.0 Å.\nAgainst the stack with no layer, Si–O–Si bridges change by −2.4 ± 0.2 a cell, and oxygens on just one Si by +4.8 ± 0.4. Against the blank, whose HfO₂ itself opens about two bridges, they change by −0.4 ± 0.2 and +0.7 ± 0.4.\nThickness added to the stack with no layer: +2.74 ± 0.03 Å. The melt was held 2.81 Å taller, by an assumed 38.7 Å³ for each added cation with its oxygen, so this thickness mostly repeats an input.\nGap of the whole slab: 5.02 ± 0.06 eV, against 5.09 in the blank. It is r²SCAN's mean of 3.91 eV, plus the 1.11 eV that HSE06 adds in 4 of the cells.\nIn r²SCAN the highest filled state lies 90% on O, 6% on Eu, with 27% in the two unmelted outer layers. In r²SCAN the lowest empty state lies 57% on Hf, 21% on O, 18% on Eu, with 57% in the two unmelted outer layers. A state's shares are of its weight inside VASP's PAW spheres, and another division would give other shares.\nEnergy to take in a cation from Eu₂O₃ (space group 206, relaxed in r²SCAN in VASP): −0.16 ± 0.03 eV. It includes what the fast quench leaves in the glass.\nThe learned potential is poor for open 4f shells, so it melted Y in place of Eu, and only the DFT relaxation tells the two apart. The undoped ones are our DFT code's.\nr²SCAN's root mean square force on the melted atoms was 0.43 eV/Å before it relaxed them. The largest force left in a cell has a median of 0.15 eV/Å, and is at most 1.91.", "run_times": ["melt and quench of 2 cells with the learned potential PET-MAD, 64 runs (164 atoms): 2,331 to 5,099 s each on 4 vCPUs (AMD EPYC, Intel Xeon).", "r²SCAN relaxation in VASP, 128 runs (164 atoms): 930 to 4,250 s each on 16 vCPUs (AMD EPYC, Intel Xeon).", "HSE06 single point in VASP, 4 runs (164 atoms): 1,273 to 1,551 s each on 16 vCPUs (AMD EPYC)."]}